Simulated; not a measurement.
{"series": "Fluorite oxides with 4 Ga on cation sites and 4 Ta on cation sites, in a cell of 32 formula units, stress-free", "what_changes": "the host", "about": "These values are gathered from the members' own records, and the series may have further members that aren't given here. A pair of members is compared in the methods that have both. The methods disagree on it if two put it in opposite orders, each by more than any stated margin, and it's otherwise too close to tell if one is within that margin. Signs are counted likewise. A percentage is null where the mean size is within the margin. Agreement between methods doesn't show that they're right.", "quantities": [{"quantity": "the monoclinic (P2₁/c) phase's energy over the polar phase's, in meV per formula unit", "methods_and_checks": ["DFT, from structures that the learned potential PET-MAD proposed. Each semilocal functional has its own relaxations, and any other method is a single point on those of r²SCAN+rVV10. The nearest checks against measurements follow, for r²SCAN+rVV10. The tetragonal phase's energy over the monoclinic's at 0 K, against the heats of that change in hot HfO2 and ZrO2: 28% too high on 2 values (mark 30%); the change is 98% off. This missed our marks. Whether the dopants with which one lab found a high remanent polarisation (Y, La, Sr, Ba, Nd, Sm and Er) favour polar over monoclinic HfO2, at 6.25%, more than those with a low one (Al, Ga, In, Mg, Co and Ni): 42 of 42 pairs go the right way. This met our marks. The order within either group wasn't tested. Which way HfO2's phases move with more Y, Sr, Ba, Mg or Ce, against experiment: 5 of 6 go the right way. This met our marks. The wrong one is Mg's."], "members": [{"member": "Hf0.5Zr0.5O2", "r²SCAN+rVV10": -40.9, "r²SCAN": -51.7, "PBEsol": -55.6, "LDA": -47.0, "HSE06": -65.1}, {"member": "HfO2", "r²SCAN+rVV10": -47.6, "r²SCAN": -60.1, "PBEsol": -60.9, "LDA": -53.2, "HSE06": -69.7}, {"member": "ZrO2", "note": "The polar phase isn't kept in r²SCAN.", "r²SCAN+rVV10": -36.1, "PBEsol": -51.2, "LDA": -42.6, "HSE06": -59.3}], "agreement": {"margin": 2.0, "all methods": {"on_each_member's_sign": {"agree": 3, "disagree": 0}, "on_each_pair's_order": {"agree": 3, "disagree": 0}}, "PBEsol against r²SCAN+rVV10": {"on_each_member's_sign": {"agree": 3, "disagree": 0}, "on_each_pair's_order": {"agree": 3, "disagree": 0}, "mean_difference": -14.4, "mean_absolute_difference_as_percent_of_the_mean_size": 34.6, "mean_absolute_difference_in_changes_between_members_as_percent_of_their_mean_size": 15.7}, "LDA against r²SCAN+rVV10": {"on_each_member's_sign": {"agree": 3, "disagree": 0}, "on_each_pair's_order": {"agree": 3, "disagree": 0}, "mean_difference": -6.07, "mean_absolute_difference_as_percent_of_the_mean_size": 14.6, "mean_absolute_difference_in_changes_between_members_as_percent_of_their_mean_size": 7.8}, "HSE06 against r²SCAN+rVV10": {"on_each_member's_sign": {"agree": 3, "disagree": 0}, "on_each_pair's_order": {"agree": 3, "disagree": 0}, "mean_difference": -23.2, "mean_absolute_difference_as_percent_of_the_mean_size": 55.8, "mean_absolute_difference_in_changes_between_members_as_percent_of_their_mean_size": 18.3}, "r²SCAN against r²SCAN+rVV10": {"on_each_member's_sign": {"agree": 2, "disagree": 0}, "on_each_pair's_order": {"agree": 1, "disagree": 0}, "mean_difference": -11.7, "mean_absolute_difference_as_percent_of_the_mean_size": 26.3, "mean_absolute_difference_in_changes_between_members_as_percent_of_their_mean_size": 25.4}}}, {"quantity": "the tetragonal (P4₂/nmc) phase's energy over the polar phase's, in meV per formula unit", "methods_and_checks": ["DFT, from structures that the learned potential PET-MAD proposed. Each semilocal functional has its own relaxations, and any other method is a single point on those of r²SCAN+rVV10. The nearest checks against measurements follow, for r²SCAN+rVV10. The tetragonal phase's energy over the monoclinic's at 0 K, against the heats of that change in hot HfO2 and ZrO2: 28% too high on 2 values (mark 30%); the change is 98% off. This missed our marks. Whether the dopants with which one lab found a high remanent polarisation (Y, La, Sr, Ba, Nd, Sm and Er) favour polar over monoclinic HfO2, at 6.25%, more than those with a low one (Al, Ga, In, Mg, Co and Ni): 42 of 42 pairs go the right way. This met our marks. The order within either group wasn't tested. Which way HfO2's phases move with more Y, Sr, Ba, Mg or Ce, against experiment: 5 of 6 go the right way. This met our marks. The wrong one is Mg's."], "members": [{"member": "Hf0.5Zr0.5O2", "note": "Its own record lists a doubt. Of the Hf and Zr that could have eight bonds in the tetragonal cell, fewer keep them in r²SCAN (46%) than in r²SCAN+rVV10 (71%). So that cell has distorted there, and part of the difference between the functionals is one of structure.", "r²SCAN+rVV10": -8.9, "PBEsol": -6.8, "LDA": -12.0, "HSE06": -9.6}, {"member": "HfO2", "note": "Its own record lists a doubt. The cell that is listed as tetragonal is so only on average. It has distorted with the cell's own period, and only 46% of the Hf and Zr that could have eight bonds keep them. An undistorted tetragonal phase would lie higher.", "r²SCAN+rVV10": 1.4, "r²SCAN": -4.1, "PBEsol": 4.1, "LDA": 4.2, "HSE06": -8.9}, {"member": "ZrO2", "note": "The polar phase isn't kept in r²SCAN. Its own record lists a doubt. Of the Hf and Zr that could have eight bonds in the tetragonal cell, fewer keep them in r²SCAN (46%) than in r²SCAN+rVV10 (79%). So that cell has distorted there, and part of the difference between the functionals is one of structure.", "r²SCAN+rVV10": -20.2, "PBEsol": -16.7, "LDA": -25.0, "HSE06": -15.5}]}, {"quantity": "the polar phase's gap, in eV", "methods_and_checks": ["DFT, from structures that the learned potential PET-MAD proposed. Each semilocal functional has its own relaxations, and any other method is a single point on those of r²SCAN+rVV10. The gap counts a defect's level. The nearest checks against measurements follow. The HSE06 gap, against a film of Hf0.5Zr0.5O2: 6% too high on 1 value (mark 10%). This met our marks."], "members": [{"member": "Hf0.5Zr0.5O2", "r²SCAN+rVV10": 4.03, "r²SCAN": 4.23, "PBEsol": 3.53, "LDA": 3.5, "HSE06": 5.18}, {"member": "HfO2", "r²SCAN+rVV10": 4.07, "r²SCAN": 4.25, "PBEsol": 3.57, "LDA": 3.54, "HSE06": 5.23}, {"member": "ZrO2", "note": "The polar phase isn't kept in r²SCAN.", "r²SCAN+rVV10": 4.03, "PBEsol": 3.5, "LDA": 3.47, "HSE06": 5.16}], "agreement": {"margin": 0.03, "all methods": {"on_each_member's_sign": {"agree": 3, "disagree": 0}, "on_each_pair's_order": {"agree": 1, "disagree": 0, "too_close_to_tell": 2}}, "PBEsol against r²SCAN+rVV10": {"on_each_member's_sign": {"agree": 3, "disagree": 0}, "on_each_pair's_order": {"agree": 2, "disagree": 0, "too_close_to_tell": 1}, "mean_difference": -0.51, "mean_absolute_difference_as_percent_of_the_mean_size": 12.6, "mean_absolute_difference_in_changes_between_members_as_percent_of_their_mean_size": null}, "LDA against r²SCAN+rVV10": {"on_each_member's_sign": {"agree": 3, "disagree": 0}, "on_each_pair's_order": {"agree": 2, "disagree": 0, "too_close_to_tell": 1}, "mean_difference": -0.54, "mean_absolute_difference_as_percent_of_the_mean_size": 13.4, "mean_absolute_difference_in_changes_between_members_as_percent_of_their_mean_size": null}, "HSE06 against r²SCAN+rVV10": {"on_each_member's_sign": {"agree": 3, "disagree": 0}, "on_each_pair's_order": {"agree": 2, "disagree": 0, "too_close_to_tell": 1}, "mean_difference": 1.15, "mean_absolute_difference_as_percent_of_the_mean_size": 28.4, "mean_absolute_difference_in_changes_between_members_as_percent_of_their_mean_size": null}, "r²SCAN against r²SCAN+rVV10": {"on_each_member's_sign": {"agree": 2, "disagree": 0}, "on_each_pair's_order": {"agree": 0, "disagree": 0, "too_close_to_tell": 1}, "mean_difference": 0.19, "mean_absolute_difference_as_percent_of_the_mean_size": 4.7, "mean_absolute_difference_in_changes_between_members_as_percent_of_their_mean_size": 50.0}}}, {"quantity": "the barrier to uniform reversal by the tetragonal structure, in meV per formula unit", "methods_and_checks": ["DFT, from structures that the learned potential PET-MAD proposed. Each semilocal functional has its own relaxations, and any other method is a single point on those of r²SCAN+rVV10. A barrier is its top over the starting state, so it leaves out the larger climb from any lower structure on the way. Barriers have no measured values. The nearest checks against measurements follow, for r²SCAN+rVV10. The steepest slope of a uniform reversal's energy against its polarisation, on the route where it's least, against the coercive fields along c of (111) HfO2 films with Ce, Y or Zr: 7.7 times as large on 5 values (mark 50%). This missed our marks. Films switch by nuclei and moving walls."], "members": [{"member": "Hf0.5Zr0.5O2", "note": "Its own record lists a doubt. In r²SCAN, the reversed state of the route by the tetragonal structure relaxed to a structure nearer to the Pbcn phase.", "r²SCAN+rVV10": 19.5, "PBEsol": 20.2, "LDA": 21.5, "HSE06": 13.2}, {"member": "HfO2", "note": "Its own record lists a doubt. In r²SCAN, the reversed state of the route by the tetragonal structure relaxed to a structure nearer to the Pbcn phase.", "r²SCAN+rVV10": 24.8, "PBEsol": 24.6, "LDA": 27.7, "HSE06": 16.3}, {"member": "ZrO2", "note": "No value, as the reversed state distorted past our own limits for counting it as that phase, or changed its variant."}], "agreement": {"margin": 2.0, "all methods": {"on_each_member's_sign": {"agree": 2, "disagree": 0}, "on_each_pair's_order": {"agree": 1, "disagree": 0}}, "PBEsol against r²SCAN+rVV10": {"on_each_member's_sign": {"agree": 2, "disagree": 0}, "on_each_pair's_order": {"agree": 1, "disagree": 0}, "mean_difference": 0.25, "mean_absolute_difference_as_percent_of_the_mean_size": 2.0, "mean_absolute_difference_in_changes_between_members_as_percent_of_their_mean_size": 17.0}, "LDA against r²SCAN+rVV10": {"on_each_member's_sign": {"agree": 2, "disagree": 0}, "on_each_pair's_order": {"agree": 1, "disagree": 0}, "mean_difference": 2.45, "mean_absolute_difference_as_percent_of_the_mean_size": 11.1, "mean_absolute_difference_in_changes_between_members_as_percent_of_their_mean_size": 17.0}, "HSE06 against r²SCAN+rVV10": {"on_each_member's_sign": {"agree": 2, "disagree": 0}, "on_each_pair's_order": {"agree": 1, "disagree": 0}, "mean_difference": -7.4, "mean_absolute_difference_as_percent_of_the_mean_size": 33.4, "mean_absolute_difference_in_changes_between_members_as_percent_of_their_mean_size": 41.5}}}, {"quantity": "the barrier to uniform reversal across the cation planes, in meV per formula unit", "methods_and_checks": ["DFT, from structures that the learned potential PET-MAD proposed. Each semilocal functional has its own relaxations, and any other method is a single point on those of r²SCAN+rVV10. A barrier is its top over the starting state, so it leaves out the larger climb from any lower structure on the way. Barriers have no measured values. The nearest checks against measurements follow, for r²SCAN+rVV10. The steepest slope of a uniform reversal's energy against its polarisation, on the route where it's least, against the coercive fields along c of (111) HfO2 films with Ce, Y or Zr: 7.7 times as large on 5 values (mark 50%). This missed our marks. Films switch by nuclei and moving walls."], "members": [{"member": "Hf0.5Zr0.5O2", "note": "Its own record lists a doubt. In r²SCAN the band across the cation planes settled on another way than in r²SCAN+rVV10, so its top (154.9 meV per formula unit) isn't counted as this route's barrier.", "r²SCAN+rVV10": 134.3, "PBEsol": 134.4, "LDA": 126.9, "HSE06": 169.2}, {"member": "HfO2", "note": "Its own record lists a doubt. In r²SCAN, the reversed state of the route across the cation planes relaxed to a structure nearer to the Pbcn phase.", "r²SCAN+rVV10": 147.2, "PBEsol": 146.7, "LDA": 139.5, "HSE06": 180.2}, {"member": "ZrO2", "note": "No value, as the reversed state relaxed to a structure nearer to the tetragonal phase."}], "agreement": {"margin": 2.0, "all methods": {"on_each_member's_sign": {"agree": 2, "disagree": 0}, "on_each_pair's_order": {"agree": 1, "disagree": 0}}, "PBEsol against r²SCAN+rVV10": {"on_each_member's_sign": {"agree": 2, "disagree": 0}, "on_each_pair's_order": {"agree": 1, "disagree": 0}, "mean_difference": -0.2, "mean_absolute_difference_as_percent_of_the_mean_size": 0.2, "mean_absolute_difference_in_changes_between_members_as_percent_of_their_mean_size": 4.7}, "LDA against r²SCAN+rVV10": {"on_each_member's_sign": {"agree": 2, "disagree": 0}, "on_each_pair's_order": {"agree": 1, "disagree": 0}, "mean_difference": -7.55, "mean_absolute_difference_as_percent_of_the_mean_size": 5.4, "mean_absolute_difference_in_changes_between_members_as_percent_of_their_mean_size": 2.3}, "HSE06 against r²SCAN+rVV10": {"on_each_member's_sign": {"agree": 2, "disagree": 0}, "on_each_pair's_order": {"agree": 1, "disagree": 0}, "mean_difference": 33.9, "mean_absolute_difference_as_percent_of_the_mean_size": 24.1, "mean_absolute_difference_in_changes_between_members_as_percent_of_their_mean_size": 14.7}}}, {"quantity": "the barrier on the lowest free path found, in meV per formula unit", "methods_and_checks": ["DFT, from structures that the learned potential PET-MAD proposed. Each semilocal functional has its own relaxations, and any other method is a single point on those of r²SCAN+rVV10. A barrier is its top over the starting state, so it leaves out the larger climb from any lower structure on the way. On a free path the rows of atoms needn't reverse in step, so its barrier depends on the cell's size. The main method is r²SCAN+rVV10. The other methods have only the saddle that is highest in the main one. Barriers have no measured values. The nearest checks against measurements follow, for r²SCAN+rVV10. The steepest slope of a uniform reversal's energy against its polarisation, on the route where it's least, against the coercive fields along c of (111) HfO2 films with Ce, Y or Zr: 7.7 times as large on 5 values (mark 50%). This missed our marks. Films switch by nuclei and moving walls."], "members": [{"member": "Hf0.5Zr0.5O2", "note": "Its own record lists a doubt. The structure found as the free path's top lies no higher than an end of its path in HSE06 (-1.3 meV per formula unit), so it's no top there, and isn't given as a barrier. The free path's top lies at -0.17 eV a cell in PET-MAD and 0.18 in r²SCAN+rVV10, where an atom has moved 0.36 Å from the path. So the search is a poor guide here, and it wasn't tested that this saddle still joins the two states.", "r²SCAN+rVV10": 5.4, "r²SCAN": 3.6, "PBEsol": 6.3, "LDA": 9.3}, {"member": "HfO2", "note": "Its own record lists a doubt. On the free path HSE06 has only a point at the r²SCAN+rVV10 top, and is much lower there. Its own top may lie elsewhere on that path and be higher. The free path's top lies at -0.00 eV a cell in PET-MAD and 0.44 in r²SCAN+rVV10, where an atom has moved 0.34 Å from the path. So the search is a poor guide here, and it wasn't tested that this saddle still joins the two states.", "r²SCAN+rVV10": 13.5, "r²SCAN": 9.2, "PBEsol": 13.4, "LDA": 16.6, "HSE06": 4.5}, {"member": "ZrO2", "note": "No value, for a reason that its own record gives."}], "agreement": {"margin": 2.0, "all methods": {"on_each_member's_sign": {"agree": 2, "disagree": 0}, "on_each_pair's_order": {"agree": 1, "disagree": 0}}, "r²SCAN against r²SCAN+rVV10": {"on_each_member's_sign": {"agree": 2, "disagree": 0}, "on_each_pair's_order": {"agree": 1, "disagree": 0}, "mean_difference": -3.05, "mean_absolute_difference_as_percent_of_the_mean_size": 32.3, "mean_absolute_difference_in_changes_between_members_as_percent_of_their_mean_size": 30.9}, "PBEsol against r²SCAN+rVV10": {"on_each_member's_sign": {"agree": 2, "disagree": 0}, "on_each_pair's_order": {"agree": 1, "disagree": 0}, "mean_difference": 0.4, "mean_absolute_difference_as_percent_of_the_mean_size": 5.3, "mean_absolute_difference_in_changes_between_members_as_percent_of_their_mean_size": 12.3}, "LDA against r²SCAN+rVV10": {"on_each_member's_sign": {"agree": 2, "disagree": 0}, "on_each_pair's_order": {"agree": 1, "disagree": 0}, "mean_difference": 3.5, "mean_absolute_difference_as_percent_of_the_mean_size": 37.0, "mean_absolute_difference_in_changes_between_members_as_percent_of_their_mean_size": 9.9}}}, {"quantity": "the polarisation that reverses by the tetragonal structure, in μC/cm²", "methods_and_checks": ["DFT, from structures that the learned potential PET-MAD proposed. Each semilocal functional has its own relaxations, and any other method is a single point on those of r²SCAN+rVV10. The nearest checks against measurements follow, for r²SCAN+rVV10. The polarisation by the tetragonal route, against spontaneous ones inferred from Y-doped HfO2 films: 12% off on 3 values (mark 20%). This met our marks. That polarisation, against √3 times the remanent one of (111) HfO2 films with Ce, Y or Zr: 2.1 times as large on 5 values (mark 20%); the changes are 46% off; 2 of 2 go the right way. This missed our marks. A remanent value counts only the part of a film that is polar and switches."], "members": [{"member": "Hf0.5Zr0.5O2", "note": "Its own record lists a doubt. In r²SCAN, the reversed state of the route by the tetragonal structure relaxed to a structure nearer to the Pbcn phase.", "r²SCAN+rVV10": 35.3, "PBEsol": 36.8, "LDA": 44.9}, {"member": "HfO2", "note": "Its own record lists a doubt. In r²SCAN, the reversed state of the route by the tetragonal structure relaxed to a structure nearer to the Pbcn phase.", "r²SCAN+rVV10": 44.2, "PBEsol": 44.9, "LDA": 49.2}, {"member": "ZrO2", "note": "No value, as the reversed state distorted past our own limits for counting it as that phase, or changed its variant."}], "agreement": {"margin": 0.3, "all methods": {"on_each_member's_sign": {"agree": 2, "disagree": 0}, "on_each_pair's_order": {"agree": 1, "disagree": 0}}, "PBEsol against r²SCAN+rVV10": {"on_each_member's_sign": {"agree": 2, "disagree": 0}, "on_each_pair's_order": {"agree": 1, "disagree": 0}, "mean_difference": 1.1, "mean_absolute_difference_as_percent_of_the_mean_size": 2.8, "mean_absolute_difference_in_changes_between_members_as_percent_of_their_mean_size": 9.0}, "LDA against r²SCAN+rVV10": {"on_each_member's_sign": {"agree": 2, "disagree": 0}, "on_each_pair's_order": {"agree": 1, "disagree": 0}, "mean_difference": 7.3, "mean_absolute_difference_as_percent_of_the_mean_size": 18.4, "mean_absolute_difference_in_changes_between_members_as_percent_of_their_mean_size": 51.7}}}, {"quantity": "the polarisation that reverses across the cation planes, in μC/cm²", "methods_and_checks": ["DFT, from structures that the learned potential PET-MAD proposed. Each semilocal functional has its own relaxations, and any other method is a single point on those of r²SCAN+rVV10. The nearest checks against measurements follow, for r²SCAN+rVV10. The polarisation by the tetragonal route, against spontaneous ones inferred from Y-doped HfO2 films: 12% off on 3 values (mark 20%). This met our marks. That polarisation, against √3 times the remanent one of (111) HfO2 films with Ce, Y or Zr: 2.1 times as large on 5 values (mark 20%); the changes are 46% off; 2 of 2 go the right way. This missed our marks. A remanent value counts only the part of a film that is polar and switches."], "members": [{"member": "Hf0.5Zr0.5O2", "r²SCAN+rVV10": 80.1, "r²SCAN": 92.7, "PBEsol": 78.6, "LDA": 76.4}, {"member": "HfO2", "note": "Its own record lists a doubt. In r²SCAN, the reversed state of the route across the cation planes relaxed to a structure nearer to the Pbcn phase.", "r²SCAN+rVV10": 78.8, "PBEsol": 78.1, "LDA": 76.1}, {"member": "ZrO2", "note": "No value, as the reversed state relaxed to a structure nearer to the tetragonal phase."}], "agreement": {"margin": 0.3, "all methods": {"on_each_member's_sign": {"agree": 2, "disagree": 0}, "on_each_pair's_order": {"agree": 0, "disagree": 0, "too_close_to_tell": 1}}, "PBEsol against r²SCAN+rVV10": {"on_each_member's_sign": {"agree": 2, "disagree": 0}, "on_each_pair's_order": {"agree": 1, "disagree": 0}, "mean_difference": -1.1, "mean_absolute_difference_as_percent_of_the_mean_size": 1.4, "mean_absolute_difference_in_changes_between_members_as_percent_of_their_mean_size": 61.5}, "LDA against r²SCAN+rVV10": {"on_each_member's_sign": {"agree": 2, "disagree": 0}, "on_each_pair's_order": {"agree": 0, "disagree": 0, "too_close_to_tell": 1}, "mean_difference": -3.2, "mean_absolute_difference_as_percent_of_the_mean_size": 4.0, "mean_absolute_difference_in_changes_between_members_as_percent_of_their_mean_size": 76.9}}}]}